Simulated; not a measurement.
{"material": "amorphous As₂₄S₇₆", "nominal_atomic_percent": {"As": 24.0, "S": 76.0}, "how_its_cells_were_made": "A learned potential (a NEP) cooled 6 melts of about 100 atoms (starting temperature 1200 K) at 0.7 K/ps, under 0.3 GPa, and another, PET-MAD, annealed them. VASP, in r²SCAN+rVV10 without spin, then relaxed each glass's atoms and volume at 0 K. The melts were cooled under a load, which was chosen to bring six trial glasses near their measured densities. So fast a quench leaves more disorder than a real glass has, and the composition may really crystallise or unmix.", "cell": "Number 4 of 6. One cell's values scatter about the glass's.", "atoms_in_the_cell": {"As": 24, "S": 76}, "structure": {"method": "A learned potential's quench, last relaxed in r²SCAN+rVV10 by our DFT code.", "cubic_cell_side_angstrom": 13.644, "positions_angstrom": {"As": [[2.25, 8.44, 7.71], [7.01, 4.21, 9.81], [2.98, 8.09, 11.9], [13.17, 10.55, 7.4], [12.15, 2.27, 5.61], [5.42, 12.2, 2.29], [2.67, 12.01, 0.26], [11.21, 7.63, 10.89], [9.06, 12.67, 7.14], [9.56, 5.19, 12.03], [2.61, 1.7, 1.72], [3.9, 4.92, 2.18], [4.84, 8.3, 3.6], [6.61, 4.33, 0.82], [13.11, 8.45, 1.26], [0.18, 13.6, 6.76], [7.88, 1.2, 5.07], [3.52, 0.61, 6.57], [12.58, 0.58, 10.53], [5.27, 6.82, 6.3], [13.08, 3.91, 10.95], [13.22, 7.75, 4.28], [3.72, 3.62, 5.55], [7.85, 12.4, 10.69]], "S": [[2.44, 0.54, 13.43], [12.51, 12.03, 5.78], [2.76, 2.62, 7.36], [0.3, 1.97, 1.91], [8.24, 1.86, 12.0], [13.59, 3.75, 2.85], [9.41, 6.34, 6.54], [5.44, 8.48, 9.7], [6.65, 7.38, 4.55], [0.79, 12.16, 8.44], [8.51, 10.35, 11.59], [4.15, 12.94, 9.31], [11.76, 13.23, 2.04], [2.06, 9.86, 10.8], [6.07, 0.46, 1.87], [1.29, 6.33, 7.25], [12.11, 6.84, 2.45], [11.73, 10.78, 11.0], [0.85, 8.86, 9.48], [11.89, 2.23, 11.89], [8.41, 5.61, 1.5], [12.88, 5.25, 12.78], [9.7, 13.45, 5.12], [9.96, 7.31, 12.75], [0.2, 3.66, 4.91], [4.21, 4.96, 10.97], [8.95, 2.38, 1.57], [9.82, 12.62, 1.84], [5.95, 10.25, 8.71], [13.26, 7.01, 11.83], [3.44, 7.06, 4.93], [5.2, 8.7, 11.72], [4.27, 11.23, 8.09], [9.14, 9.33, 8.06], [9.85, 4.09, 1.35], [1.55, 7.32, 1.2], [8.9, 2.97, 6.18], [10.84, 11.62, 9.44], [12.74, 12.87, 0.23], [10.31, 3.49, 4.81], [3.56, 5.71, 9.23], [11.27, 6.97, 6.87], [3.14, 3.54, 0.52], [7.08, 0.2, 6.95], [7.08, 9.14, 1.65], [4.71, 1.65, 4.93], [2.84, 8.74, 0.45], [7.37, 5.64, 11.55], [9.16, 9.38, 1.86], [6.31, 10.73, 0.68], [12.04, 2.96, 7.77], [9.23, 0.1, 11.98], [10.56, 5.63, 10.03], [11.44, 1.13, 8.57], [6.05, 13.06, 11.97], [4.42, 12.13, 11.18], [11.5, 8.57, 5.53], [5.19, 6.11, 0.7], [1.88, 13.44, 5.24], [1.45, 5.36, 9.01], [1.04, 1.41, 9.99], [0.41, 11.31, 0.31], [8.61, 10.54, 6.38], [9.51, 10.97, 3.08], [4.54, 10.19, 4.92], [1.44, 2.88, 11.35], [8.21, 7.58, 7.88], [5.58, 4.57, 6.45], [13.49, 9.68, 3.14], [1.26, 9.66, 6.12], [5.17, 3.14, 10.67], [8.64, 2.67, 10.08], [10.24, 10.75, 12.55], [5.78, 3.83, 2.88], [3.17, 11.92, 2.46], [6.07, 11.38, 4.32]]}}, "density": {"method": "The volume that VASP's r²SCAN+rVV10 gave after the learned potential's quench.", "known_error": "It was about 4% under the measured density in 32 chalcogenide glasses and films.", "g_per_cm3": 2.77}, "thermal_conductivity": {"method": "Calculated by the harmonic theory of Allen and Feldman, in r²SCAN+rVV10 without spin, by our plane-wave PAW DFT code. That relaxed the cell's atoms again at its volume, to 0.003 eV/Å, and found its force constants by perturbation theory, at 300 eV and Γ. They were interpolated to 4×4×4 wavevectors. The long-ranged forces of the Born charges are left out in this cell, where the filled and empty levels at that k-point, which may be a defect's, lie within 0.5 eV, and the levels there are smeared by 0.05 eV. A mode's diffusivity sums its couplings to the others by the heat flux, and we gave that sum's delta function a Gaussian's standard deviation of 0.59 meV, which is four spacings of the lower half of the modes. The modes have Bose–Einstein statistics, and the structure is frozen at every temperature. Anharmonicity, the long free paths of sound waves, any electrons' heat and a film's interfaces are left out.", "known_error": "It usually reads low, and it failed its check on changes. For about 35 chalcogenide glasses and films at room temperature, it gave a median of about 0.75 of the measured value, and 0.6 to 1.15 for eight in ten. Most bulk selenides read about 0.7, as did Ge₂Sb₂Te₅, the best-measured film, while one laboratory's films and two Te-rich glasses mostly read high. It followed the changes among bulk Ge–Ga–Se glasses, but among like tellurides it did worse than assuming none. Other temperatures are unchecked, and many such glasses soften or crystallise below 600 K.", "at_300_k_w_per_m_k": 0.171, "along_x_y_and_z_at_300_k_w_per_m_k": [0.169, 0.189, 0.157], "by_temperature_w_per_m_k": {"100 K": 0.15, "150 K": 0.161, "200 K": 0.167, "250 K": 0.17, "300 K": 0.171, "400 K": 0.173, "500 K": 0.174, "600 K": 0.175}}, "run_times": ["r²SCAN+rVV10 relaxation, perturbation theory and Allen–Feldman sums in our DFT code (100 atoms): 570 s on 16 vCPUs (Intel Xeon)."]}